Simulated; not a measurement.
{"formula": "Ca2CeThN4", "space_group": "P2/m", "property": "effective masses", "method": {"name": "r²SCAN without spin–orbit coupling or phonons, as the bare bands' conductivity masses, averaged over each edge's carriers at 300 K", "program": "The DFT code and BoltzTraP2 26.3.1"}, "notes": ["A carrier's mass is the harmonic mean over directions.", "The distance to the next band is the least at one k-point, among the states within 0.1 eV of the edge.", "A density-of-states mass gives the effective density of states at 300 K, and can lie under the conductivity mass where a band isn't parabolic.", "In reality an actinide's 5f bands are much changed by spin–orbit coupling and by correlation, which are left out, so the figures for any edge that is made of them are only a rough guide.", "Coordinates of k are in the reciprocal axes of the conventional cell.", "The remaining notes are on the crystal's structure and ground state.", "The gap in r²SCAN is typically 20 to 30% too narrow, by our tests.", "With spin–orbit coupling a gap in r²SCAN is usually too narrow, so it needn't be nearer the real one than the gap without."], "caution": "Some of these results are doubtful; see the notes after them.", "structure": {"cell": {"a": 6.116, "b": 3.617, "c": 6.26, "beta": 109.93}, "sites": [["Ca", "1a", 0, 0, 0], ["Ca", "1f", 0, 0.5, 0.5], ["Ce", "1e", 0.5, 0.5, 0], ["Th", "1g", 0.5, 0, 0.5], ["N", "2m", 0.2773, 0, 0.7627], ["N", "2n", 0.2756, 0.5, 0.2546]], "relaxed_in": "r²SCAN", "starting_structure": "a calculated one from the Alexandria database"}, "values": {"electron_mass_mₑ": 9.0, "electron_masses_by_direction_mₑ": {"along b": 5.2, "at 3° from a": 12, "at 3° from the normal to the ab plane": 17}, "electron_density_of_states_mass_mₑ": 6.7, "effective_density_of_conduction_states_at_300_K_per_cm3": 4.4e+20, "conduction_bottom_at": "zone-boundary point k = (0.5, 0, −0.5)", "distance_to_the_next_conduction_band_eV": 0.19, "hole_mass_mₑ": 1.5, "hole_masses_by_direction_mₑ": {"at 3° from c": 0.93, "along b": 1.4, "at 3° from the normal to the bc plane": 4.8}, "hole_density_of_states_mass_mₑ": 1.6, "effective_density_of_valence_states_at_300_K_per_cm3": 5.2e+19, "valence_top_at": "zone-boundary point k = (0.5, 0.5, −0.5)", "distance_to_the_next_valence_band_eV": 0.01}, "ground_state": {"method": "r²SCAN", "program": "dft", "energy_above_hull_meV_per_atom": 12, "magnetic_order": "none"}, "notes_on_the_results": {"notes": ["HSE06 puts the conduction bottom at zone-boundary point k = (0.5, 0.5, −0.5), so the electrons' masses may differ from these.", "The conduction band may be cerium's 4f, which r²SCAN misplaces."], "on_the_method": {"known_error": "We have no test on bands as narrow as its electrons', whose masses depend strongly on the functional, and whose real carriers often hop as small polarons."}}, "run_times": {"this_property": ["r²SCAN single point with band energies (8 atoms, 80 k-points, bands at 113 k-points): 21 s on 4 vCPUs (Intel Xeon).", "r²SCAN single point with band energies, 4 runs (8 atoms, 80 k-points): from 5 s to 9 s (both of those: bands at 320 k-points) on 16 vCPUs, summing to 32 s.", "BoltzTraP2, band interpolation and Boltzmann transport (8 atoms, 10 bands, 636 irreducible k-points): 13 s on 4 vCPUs (AMD EPYC).", "Together these used 11 vCPU-minutes."]}}